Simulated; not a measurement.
{"series": "Loss of Cl from MCl(OiPr)2 as a radical, in the gas", "what_changes": "the central atom, M", "about": "These values are gathered from the members' own records, and the series may have further members that aren't given here. A pair of members is compared in the methods that have both. The methods disagree on it if two put it in opposite orders, each by more than any stated margin, and it's otherwise too close to tell if one is within that margin. Signs are counted likewise. A percentage is null where the mean size is within the margin. Agreement between methods doesn't show that they're right.", "quantities": [{"quantity": "the reaction's enthalpy at 298 K, in kJ/mol", "methods_and_checks": ["Single points, in Gaussian bases, on PBE0-D3(BJ) structures, with shared vibrational and spin–orbit terms. CCSD(T) is in a triple-zeta basis, with MP2's correction to quadruple zeta. A member may never have been made. The check that follows covers only the members that are marked as within it. On 36 measured main-group bond enthalpies (nearly all to H, halogens or alkyls, and none of them to Ga or In), ωB97M-V is off by a mean of 10 kJ/mol (3.1%), and passes the marks that were set beforehand."], "members": [{"member": "BCl(OiPr)2", "ωB97M-V": 524.4, "PBE0-D3(BJ)": 505.9, "r²SCAN-D4": 501.9, "ωB97M(2)": 516.3, "CCSD(T)": 510.5}, {"member": "AlCl(OiPr)2", "ωB97M-V": 510.6, "PBE0-D3(BJ)": 487.0, "r²SCAN-D4": 491.0, "ωB97M(2)": 495.7, "CCSD(T)": 495.8}, {"member": "GaCl(OiPr)2", "ωB97M-V": 423.4, "PBE0-D3(BJ)": 414.7, "r²SCAN-D4": 412.8, "ωB97M(2)": 426.2, "CCSD(T)": 426.3}, {"member": "InCl(OiPr)2", "ωB97M-V": 378.0, "PBE0-D3(BJ)": 364.3, "r²SCAN-D4": 361.2, "ωB97M(2)": 375.8, "CCSD(T)": 370.8}], "agreement": {"margin": 4.0, "all methods": {"on_each_member's_sign": {"agree": 4, "disagree": 0}, "on_each_pair's_order": {"agree": 6, "disagree": 0}}, "PBE0-D3(BJ) against ωB97M-V": {"on_each_member's_sign": {"agree": 4, "disagree": 0}, "on_each_pair's_order": {"agree": 6, "disagree": 0}, "mean_difference": -16.1, "mean_absolute_difference_as_percent_of_the_mean_size": 3.5, "mean_absolute_difference_in_changes_between_members_as_percent_of_their_mean_size": 9.4}, "r²SCAN-D4 against ωB97M-V": {"on_each_member's_sign": {"agree": 4, "disagree": 0}, "on_each_pair's_order": {"agree": 6, "disagree": 0}, "mean_difference": -17.4, "mean_absolute_difference_as_percent_of_the_mean_size": 3.8, "mean_absolute_difference_in_changes_between_members_as_percent_of_their_mean_size": 7.3}, "ωB97M(2) against ωB97M-V": {"on_each_member's_sign": {"agree": 4, "disagree": 0}, "on_each_pair's_order": {"agree": 6, "disagree": 0}, "mean_difference": -5.6, "mean_absolute_difference_as_percent_of_the_mean_size": 1.5, "mean_absolute_difference_in_changes_between_members_as_percent_of_their_mean_size": 11.2}, "CCSD(T) against ωB97M-V": {"on_each_member's_sign": {"agree": 4, "disagree": 0}, "on_each_pair's_order": {"agree": 6, "disagree": 0}, "mean_difference": -8.25, "mean_absolute_difference_as_percent_of_the_mean_size": 2.1, "mean_absolute_difference_in_changes_between_members_as_percent_of_their_mean_size": 11.4}}}, {"quantity": "the length of the bond that breaks, in Å", "methods_and_checks": ["Relaxed in PBE0-D3(BJ), in the DFT code. On 33 measured gas-phase bond lengths, PBE0-D3(BJ) is off by a mean of 0.009 Å (0.5%), and passes the marks that were set beforehand."], "members": [{"member": "BCl(OiPr)2", "PBE0-D3(BJ)": 1.78}, {"member": "AlCl(OiPr)2", "PBE0-D3(BJ)": 2.088}, {"member": "GaCl(OiPr)2", "PBE0-D3(BJ)": 2.12}, {"member": "InCl(OiPr)2", "PBE0-D3(BJ)": 2.318}]}]}